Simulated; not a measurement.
{"film": "amorphous In–Ga–Zn oxide (In:Ga:Zn = 1:1:2)", "defect": "one N in place of an O", "series": "N atoms in place of O in amorphous In–Ga–Zn oxide (In:Ga:Zn = 1:1:2), from site to site", "method": "Plane-wave PAW DFT in our DFT code, at the one k-point (¼, ¼, ¼) and at the film's own fixed lattice. r²SCAN found the structures, with the middle of a smooth cutoff at 330 eV in the searches and then at 540 eV. HSE06, DD-PBE0 and HISS are single points at those structures, at 510 eV. DD-PBE0 has 1/ε∞ = 0.28 of exact exchange, by the film's calculated ε∞, and HISS is a double range-separated hybrid. An even number of electrons was relaxed without spin, and then tested for a lower magnetic state in r²SCAN, but not in the hybrids. \"HSE06, relaxed\" is no single point, but has each structure converged again in HSE06. At each charge DFT relaxed starting structures about the site. Where a first round of those gave a form of the wanted sort, with an even number of electrons, a learned potential proposed more. The lowest form of that sort was taken, which needn't be the lowest in the cell. Where hops were searched, it then settled, step by step, into any lower minimum that it reaches with its charge kept, either over less than 0.2 eV or, if that minimum is no hop away, by a way no higher than its lowest hop. The film wasn't annealed about it. At −1 it's the ion N³⁻ at the chosen O's site, or within 2.5 Å of it. At 0 that N has one hole, and at +1 it's bonded to a neighbouring O, wherever the two then lie. A lone N with two holes, or one that is bonded to several O, wasn't searched. A single hole counts as trapped if two atoms have at least 0.45 of its spin in r²SCAN, by Hirshfeld's moments. r²SCAN tends to spread a hole, and to distort the film too little about it. It may find none where a hybrid would, and the hybrids' single points may bind one too weakly. That, or a missed form, would make the correlation energy U too low. A formation energy has the Fermi level at the same method's conduction edge, counts N from ½N₂ and O from ½O₂ at rest, and has Kumagai and Oba's correction for a charge's images. A level (q/q′) is the Fermi level at which those charges' lowest forms tie. Unless they say otherwise, levels are counted from the same method's conduction edge in the perfect cell, with its atoms at rest, so a positive one is in the band. The valence edge is that cell's highest filled level, and a level under it means that the holes would rather be in the band. Two charges' forms may lie at different places, and what is calculated from both then includes the energy of that move. The edges are from a 2×2×2 mesh through Γ. Electrons that spread over more than a quarter of the atoms are the band's, and give no value. Atoms' charges and spins, lengths and harmonic wavenumbers are r²SCAN's, the last with all but the defect's own atoms held. A free energy adds the ideal gases, those atoms' modes and an O₂'s spin states, less the chosen O's three modes for each O of the film that those atoms include or replace, and no other change in the film's vibrations or edges. To see whether the glass itself had relaxed, each of r²SCAN's forms was undone and relaxed, which can miss a gain. A form one hop away wasn't, and may include one. It's the end of a hop that was recorded, and others may end lower. In, Ga and Zn count as bonded to O, F or N within 2.65, 2.35 and 2.5 Å, and to Cl within 0.35 more. Two anions are bonded within 2.1 Å, or 2.3 with Cl. A metal's count of O leaves out an added O₂. Its bond to O is broken or made if it passes that length by 0.15 Å on both sides. Coordinates are in Å from the middle of the defect's anions, or from the O that has most of a lone hole, as are a form's distances to the chosen site and to other forms. The film's change leaves out any atom that is added or taken out, with its bonds.", "film's_making": "The film is modelled by 8 cubic, periodic and stoichiometric cells of 162 atoms, with no surface and no hydrogen of their own. A learned potential cooled each from a melt, at 30 K/ps from 1,900 to 700 K, at no pressure. Most compositions were cooled more slowly, but those like this one then tend to crystallise. r²SCAN relaxed the cells to zero pressure, though a cube keeps a shear stress of about 1 GPa, and aged them: it put a vacancy (neutral, and +2) or a proton at each O, or a hydride beside each metal atom, relaxed, undid that and relaxed again, and kept any form that was over 0.04 eV lower with no O–O or metal–metal bond. A wider search can still find lower ones. A sputtered or ALD film isn't made so, and its structure may differ.", "known_errors": "At 30 sites of ten such defects in three compositions, r²SCAN's search was repeated with up to twice the starts and other random shakes. Of their 55 forms, 51 kept their energy within 0.05 eV. The other four differed by 0.3 to 0.5 eV (20 to 35% of r²SCAN's mean gap), two each way, so a search can miss a lower form. In cells four times as large, relaxed again in r²SCAN at the lower cutoff and with no new search, 55 formation energies moved by 0.13 eV, and 39 levels by 0.12 (root mean squares; both about 9% of that gap). Those of charged added O, of two holes and of two trapped electrons moved by up to 0.5. At the same structures, 16 r²SCAN levels differed in VASP by 0.04 eV, and 47 formation energies by 0.08 (root mean squares; 3 and 6% of that gap). From each method's conduction edge, 27 two-electron levels of added O, and of N, F or Cl in an O's place, lay on average 0.60 eV higher in r²SCAN than in the RPA with G₀W₀'s edge, and 0.42 higher in HSE06 (20 and 14% of G₀W₀'s gap). DD-PBE0's and HISS's differed from the RPA's by 2 and 4% of it (root mean squares).", "lab_check": "No energy or level of this defect in an amorphous film was compared with a measurement, so those and their trends with composition are unchecked. In crystals, the enthalpies of making Zn₃N₂, GaN and InN from their metals' oxides and N₂, with O₂ given off, were compared with measured ones, at 298 K and with r²SCAN's harmonic modes. HSE06's were 8% too low (0.39 eV for each N; a root mean square), which misses our bar of 0.2 eV, DD-PBE0's 8%, r²SCAN's 6% and HISS's 3%. HSE06's changes between metals were off by 22% of the measured changes, within our bar of 50%. In crystalline ZnO, the (0/−1) level's depth under the conduction edge was compared with a measured optical threshold. HSE06's was 45% too shallow (0.95 eV), which misses our bar of 0.3 eV, r²SCAN's 72%, DD-PBE0's 30% and HISS's 27%, though a threshold can overstate a level's depth. There HSE06 puts most of the neutral form's hole on N, as is observed. The level's change between oxides is unchecked. HSE06's gap of amorphous InGaZnO₄ is 21% under measured ones, and DD-PBE0's and HISS's are 8 to 9% over.", "cell": {"atoms": "In18 Ga18 Zn36 O90", "side_Å": 12.73, "film's_density_g/cm³": 5.67}, "site": "cell 4, site 136 (InGaZn2), an O that was chosen at random, apart from its cell's others", "that_O_in_the_perfect_film": {"its_metals_(and_how_many_O_each_has)": "Ga at 1.90 Å (4 O), Zn at 2.08 Å (4 O), In at 2.09 Å (4 O), Zn at 2.25 Å (5 O)", "Bader_charge_e": -1.3, "electron's_potential_energy_over_the_mean_at_O_eV": -0.74, "atoms_within_3.5_Å_of_it_xyz": "O 0.00 0.00 0.00; Ga 0.71 0.30 1.74; Zn 1.22 -0.81 -1.47; In -0.66 1.69 -1.04; Zn -1.09 -1.77 0.87; O 0.48 -1.55 2.17; O 2.34 -1.99 -0.26; O -2.87 -1.11 0.24; O -0.33 1.43 2.72; O 2.68 0.42 -1.60; O 2.50 0.60 1.83; O -2.53 1.18 -1.67; O -0.54 3.21 0.31; O 0.43 -1.96 -2.71; O 0.53 2.28 -2.58"}, "cell's_gap_eV": {"r²SCAN": 1.33, "HSE06": 2.48, "DD-PBE0": 3.46, "HISS": 3.37, "HSE06, relaxed": 2.56}, "calculated_static_permittivity_in_the_correction": 11.5, "charges": [{"charge": "+1", "starting_structures": "33", "it_is": "N bonded to an O", "bonds": ["O–N at 1.539 Å"], "its_anions": [{"atom": "O", "its_metals_(and_how_many_O_each_has)": "Ga at 1.96 Å (4 O), Zn at 2.28 Å (3 O), In at 2.35 Å (6 O)", "Bader_charge_e": -0.88}, {"atom": "N", "its_metals_(and_how_many_O_each_has)": "Zn at 1.91 Å (3 O), Ga at 1.96 Å (3 O), In at 2.15 Å (3 O)", "Bader_charge_e": -0.91}], "from_the_chosen_site_Å": 1.6, "film's_change": {"furthest_move": "O by 0.90 Å", "move_over_0.5_Å": "1 O and 2 Zn", "bonds_made": "1 Zn–O"}, "atoms_within_3.5_Å_xyz": "O 0.68 0.10 -0.34; N -0.68 -0.10 0.34; Zn -0.59 -1.77 -0.57; Ga -0.52 -0.13 2.30; Ga 0.85 1.84 -1.23; In -2.06 1.32 -0.52; In 2.32 -0.99 0.94; O 0.96 -2.56 0.37; O 1.28 0.03 2.60; O -0.84 1.91 -2.02; O 1.13 2.76 0.31; O -1.91 2.75 0.93; O -0.88 -1.97 2.74", "its_own_atoms'_wavenumbers_cm⁻¹": [757, 648, 582, 483, 281, 278], "formation_energy_eV": {"r²SCAN": 5.91, "HSE06": 6.1, "DD-PBE0": 6.57, "HISS": 6.76, "HSE06, relaxed": 6.11}, "of_which_the_images'_correction_in_r²SCAN_eV": 0.12, "to_add_for_a_free_energy_eV": {"against": "1 bar of N₂ and 0.2 bar of O₂"}}, {"charge": "0", "starting_structures": "7, of which 1 shared their charge with a band, or had no bond to hold it", "its_anions": [{"atom": "N", "its_metals_(and_how_many_O_each_has)": "Ga at 1.97 Å (3 O), Zn at 1.98 Å (3 O), In at 2.12 Å (3 O), Zn at 2.18 Å (4 O)", "Bader_charge_e": -1.25, "spin": 0.57}], "atoms_with_at_least_0.1_of_the_hole's_spin": [{"atom": "N", "its_metals_(and_how_many_O_each_has)": "Ga at 1.97 Å (3 O), Zn at 1.98 Å (3 O), In at 2.12 Å (3 O), Zn at 2.18 Å (4 O)", "Bader_charge_e": -1.25, "spin": 0.57, "is_the_defect's_own_atom": true}], "from_the_chosen_site_Å": 0.1, "film's_change": {"furthest_move": "O by 0.67 Å", "move_over_0.5_Å": "1 O", "bonds_made": "1 Zn–O"}, "atoms_within_3.5_Å_xyz": "N 0.00 0.00 0.00; Ga 0.66 0.33 1.83; Zn 1.10 -0.81 -1.43; In -0.67 1.74 -1.01; Zn -1.06 -1.68 0.90; O 0.48 -1.50 2.32; O -2.83 -0.98 0.23; O 2.31 -1.94 -0.24; O 2.56 0.47 -1.60; O 2.46 0.69 1.81; O -0.39 1.54 2.73; O -2.55 1.31 -1.69; O -0.58 3.32 0.30; O -1.12 -3.15 -0.50; Zn 1.58 -2.80 1.27", "formation_energy_eV": {"r²SCAN": 4.42, "HSE06": 4.66, "DD-PBE0": 4.7, "HISS": 4.9, "HSE06, relaxed": 4.63}}, {"charge": "−1", "starting_structures": "23", "it_is": "a nitride ion", "its_anions": [{"atom": "N", "its_metals_(and_how_many_O_each_has)": "Ga at 1.91 Å (3 O), Zn at 1.95 Å (3 O), Zn at 1.98 Å (3 O), In at 2.08 Å (3 O)", "Bader_charge_e": -1.54}], "from_the_chosen_site_Å": 0.22, "film's_change": {"furthest_move": "O by 0.62 Å", "move_over_0.5_Å": "2 O", "bonds_broken": "1 Zn–O", "bonds_made": "1 In–O"}, "atoms_within_3.5_Å_xyz": "N 0.00 0.00 0.00; Ga 0.73 0.37 1.72; Zn -1.13 -1.49 0.55; Zn 1.16 -0.70 -1.45; In -0.61 1.72 -1.01; O 0.89 -1.40 2.43; O 2.38 -1.88 -0.30; O -0.30 1.60 2.66; O -3.00 -0.94 0.01; O 2.54 0.82 1.72; O 2.69 0.54 -1.74; Zn 1.61 -2.70 1.23; O -1.17 -3.10 -0.68; O -2.51 1.42 -1.78; O -0.56 3.38 0.21", "its_own_atoms'_wavenumbers_cm⁻¹": [661, 580, 493], "highest_filled_Kohn–Sham_level,_where_it's_over_the_valence_edge_and_lies_at_the_defect,_from_the_conduction_edge_eV": {"HSE06": -2.16, "DD-PBE0": -3.13, "HISS": -3.0, "HSE06, relaxed": -2.21}, "formation_energy_eV": {"r²SCAN": 3.33, "HSE06": 3.1, "DD-PBE0": 2.71, "HISS": 2.92, "HSE06, relaxed": 3.06}, "of_which_the_images'_correction_in_r²SCAN_eV": 0.14, "to_add_for_a_free_energy_eV": {"against": "1 bar of N₂ and 0.2 bar of O₂", "100 °C": -0.04}}], "between_the_charges'_forms_in_r²SCAN_Å": {"+1 and 0": 1.6, "+1 and −1": 1.7, "0 and −1": 0.1}, "levels_from_the_conduction_edge_eV": {"(+1/−1)": {"r²SCAN": -1.29, "HSE06": -1.5, "DD-PBE0": -1.93, "HISS": -1.92, "HSE06, relaxed": -1.53}, "(+1/0)": {"r²SCAN": -1.48, "HSE06": -1.44, "DD-PBE0": -1.86, "HISS": -1.86, "HSE06, relaxed": -1.48}, "(0/−1)": {"r²SCAN": -1.09, "HSE06": -1.56, "DD-PBE0": -2.0, "HISS": -1.98, "HSE06, relaxed": -1.57}}, "those_levels_over_the_valence_edge_eV": {"(+1/−1)": {"r²SCAN": 0.04, "HSE06": 0.98, "DD-PBE0": 1.53, "HISS": 1.45, "HSE06, relaxed": 1.03}, "(+1/0)": {"r²SCAN": -0.16, "HSE06": 1.04, "DD-PBE0": 1.6, "HISS": 1.5, "HSE06, relaxed": 1.07}, "(0/−1)": {"r²SCAN": 0.24, "HSE06": 0.91, "DD-PBE0": 1.47, "HISS": 1.39, "HSE06, relaxed": 0.99}}, "correlation_energy_U,_the_second_electron's_level_less_the_first's_eV": {"r²SCAN": 0.39, "HSE06": -0.12, "DD-PBE0": -0.13, "HISS": -0.12, "HSE06, relaxed": -0.09}, "stablest_of_these_charges_at_the_conduction_edge,_before_any_hop": {"r²SCAN": "−1", "HSE06": "−1", "DD-PBE0": "−1", "HISS": "−1", "HSE06, relaxed": "−1"}, "those_methods_agree_on_it": true, "formation_energy_of_this_site's_bare_vacancy,_before_any_settling_elsewhere,_by_charge_eV": {"+2": {"r²SCAN": 2.96, "HSE06": 3.24, "DD-PBE0": 4.12, "HISS": 4.32, "HSE06, relaxed": 3.29}, "0": {"r²SCAN": 3.2, "HSE06": 3.03, "DD-PBE0": 3.1, "HISS": 3.51, "HSE06, relaxed": 3.02}}, "energy_of_filling_it_from_½N₂,_with_electrons_at_the_conduction_edge_eV": {"from charge 0 to −1": {"r²SCAN": 0.13, "HSE06": 0.07, "DD-PBE0": -0.39, "HISS": -0.58, "HSE06, relaxed": 0.04}, "from charge +2 to −1": {"r²SCAN": 0.37, "HSE06": -0.15, "DD-PBE0": -1.42, "HISS": -1.4, "HSE06, relaxed": -0.23}}, "notes": ["In r²SCAN the level (+1/0) is under the valence edge, so that charge's holes would rather be in the band."], "note_on_the_runs": "A run of rough relaxations has up to four, with the time of all and the steps of the longest.", "run_times": ["rough r²SCAN relaxations of a search, in our DFT code, 26 runs (162 atoms): 76 to 1,018 s each on 4 vCPUs (AMD EPYC, Intel Xeon).", "relaxations with a learned potential, and not DFT, 2 runs (162 atoms): 5 to 6 s each on one shared H100.", "r²SCAN relaxation and single point, in our DFT code, 4 runs (162 atoms): 263 to 793 s each on 8 vCPUs (AMD EPYC, Intel Xeon).", "single points in HSE06, DD-PBE0, HISS, with the search for lower states, in our DFT code, 3 runs (162 atoms): 42 to 110 s each on one H100.", "HSE06 relaxation and single point, in our DFT code, 3 runs (162 atoms): 22 to 50 s each on one H100.", "r²SCAN force constants by finite differences, in our DFT code, 3 runs (162 atoms): 148 to 794 s each on 8 vCPUs (AMD EPYC, Intel Xeon).", "the molecule N₂ in each method, with its modes, in our DFT code (2 atoms): 185 s on 8 vCPUs (Intel Xeon).", "the molecule O₂ in each method, in our DFT code (2 atoms): 54 s on one H200.", "rough r²SCAN relaxations of a search, in our DFT code (162 atoms): 8 s on one H200.", "r²SCAN relaxation and single point, in our DFT code (162 atoms): 12 s on one H200.", "single points in HSE06, DD-PBE0, HISS, with the search for lower states, in our DFT code (162 atoms): 41 s on one H200.", "HSE06 relaxation and single point, in our DFT code (162 atoms): 25 s on one H200.", "single points in r²SCAN, HSE06, DD-PBE0, HISS, with the search for lower states, in our DFT code (162 atoms): 126 s on one H200.", "single points in HSE06, with the search for lower states, in our DFT code (162 atoms): 39 s on one H200."]}